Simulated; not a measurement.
{"formula": "ZrTi2Pd", "space_group": "P4/mmm", "property": "Bader charges", "method": {"name": "r²SCAN, with Bader's analysis of the density", "program": "our DFT code", "known_error": "In our tests on over 100 crystals, our DFT code's and VASP's mean charges of an element differed by 0.01 e in the median, and by about 0.3 e at most, in perchlorates, where our DFT code's match a calculation with all the electrons."}, "notes": ["A Bader charge is not an oxidation state: in a salt it's usually smaller, and in an alloy it also counts how the atoms share the space.", "Our own script averages the atoms' charges, and gives any maximum of the density on a bond between two like atoms of a non-metal or metalloid to those atoms.", "Electrons between the atoms, as in an electride, count as an atom's unless the density has a maximum there."], "values": {"mean_charges_e": {"Zr": 0.09, "Ti": 0.74, "Pd": -1.58}, "mean_basin_volumes_Å3": {"Zr": 20.7, "Ti": 13.9, "Pd": 22.4}}, "structure": {"cell": {"a": 3.166, "c": 7.066}, "sites": [["Zr", "1a", 0, 0, 0], ["Ti", "2h", 0.5, 0.5, 0.2772], ["Pd", "1b", 0, 0, 0.5]], "relaxed_in": "r²SCAN", "starting_structure": "a calculated one from the Alexandria database"}, "ground_state": {"method": "r²SCAN", "program": "our DFT code", "energy_above_hull_meV_per_atom": 81, "magnetic_order": "none"}, "run_times": {"this_property": ["Our DFT code, r²SCAN single point with Bader charges (4 atoms, 2,904 k-points): 22 s on 4 vCPUs (AMD EPYC)."]}}